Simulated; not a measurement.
{"formula": "Ca2AuIn3", "space_group": "Pmm2", "property": "orbital make-up of the electronic states", "method": {"name": "r²SCAN, with Löwdin's projections of the states", "program": "our DFT code", "known_error": "In our tests on 61 crystals, our DFT code and VASP agreed within 0.05 eV on a centre and 1 point on a share nine times in ten, but another choice of orbitals often changes a share by 10 to 60% of itself, and typically moves a centre by 0.1 eV, or by 0.3 for an early metal's d and 0.7 for a metal's p."}, "notes": ["Our DFT code projects the states on free atoms' orbitals, made orthogonal by Löwdin's method, and our own script averages over energy, so counts and shares are approximate.", "A shell's centre is the mean energy of the middle 80% of its filled states, over all its element's atoms, and its marks are the means around their 10% and 90% points. Its count includes its share of the bonds, so a formally empty shell has one too.", "Energies are from the Fermi level, and states are counted down to −12 eV, or −17 for In 5s and In 5p. A shell may have gaps between its marks, so its centre is a mean and needn't be a level. Weight in a distant band can pull a mark far out, and the centre too.", "Densities of states are of both spins, and are converged to about 5%, except beside narrow peaks and in dips. Those at the Fermi level are averaged over about 0.1 eV, so beside a steep edge they take in its tail.", "The rest of the states lies in shells that aren't named, such as most elements' outer s, or in no orbital, as between the atoms. Most metals' empty p shells aren't projected on, so their neighbours' counts and shares take in part of that weight.", "The empty d shell of Ca is projected on for the shares, and not for the counts.", "The d shell of Ca is wide enough to take in part of the neighbours' states, so its weight at the Fermi level can be too high.", "These states are calculated without spin–orbit coupling, which would split Au 5d and In 5p."], "values": {"filled_shells": {"Au 5d": {"electrons_per_atom": 9.7, "centre_eV": -4.68, "lower_mark_eV": -5.3, "upper_mark_eV": -3.9}, "In 5s": {"electrons_per_atom": 1.3, "centre_eV": -5.83, "lower_mark_eV": -8.0, "upper_mark_eV": -2.1}, "In 5p": {"electrons_per_atom": 2.6, "centre_eV": -2.45, "lower_mark_eV": -6.1, "upper_mark_eV": -0.5}}, "states_at_the_fermi_level_per_eV_per_atom": 0.31, "mean_states_per_eV_per_atom_in_ranges_from_the_fermi_level": {"−1.5 to 0 eV": 0.43, "−0.3 to 0 eV": 0.34, "0 to 0.3 eV": 0.32, "0 to 1.5 eV": 0.41}, "shares_at_the_fermi_level_percent": {"In 5p": 57, "Ca 3d": 30, "In 5s": 3, "Au 5d": 3, "the rest": 7}, "states_at_the_fermi_level_per_eV_per_atom_of_its_element": {"Ca 3d": 0.29, "Au 5d": 0.052, "In 5s": 0.02, "In 5p": 0.36}}, "structure": {"cell": {"a": 3.719, "b": 4.861, "c": 8.476}, "sites": [["Ca", "1a", 0, 0, 0], ["Ca", "1b", 0, 0.5, 0.4628], ["Au", "1c", 0.5, 0, 0.3086], ["In", "1c", 0.5, 0, 0.6346], ["In", "1d", 0.5, 0.5, 0.1523], ["In", "1d", 0.5, 0.5, 0.8136]], "relaxed_in": "r²SCAN", "starting_structure": "a calculated one from the Alexandria database"}, "ground_state": {"method": "r²SCAN", "program": "our DFT code", "energy_above_hull_meV_per_atom": 44, "magnetic_order": "none"}, "notes_on_the_results": {"notes": ["Within 1.5 eV of the Fermi level the density of states, per eV and atom and averaged over about 0.1 eV, is highest (0.55) at the lower end of that range. Within 1.5 eV of the Fermi level it is lowest (0.31) at +0.10 eV."]}, "run_times": {"this_property": ["Our DFT code, r²SCAN single point with density of states, 2 runs (6 atoms, 350 k-points, 2,016-point k-mesh for the density of states): 26 to 36 s each on 16 vCPUs.", "Of these, the runs added for the analysis of the shells (methods run: r²SCAN) used 9.6 vCPU-minutes.", "Of these, the runs added for the analysis of the Fermi level (methods run: r²SCAN) used 6.9 vCPU-minutes.", "A calculation may also rest on runs that weren't added for it."]}}